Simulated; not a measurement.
{"formula": "Tl2CuCoO4", "space_group": "Fddd", "property": "relaxed structure and formation energy", "method": {"name": "r²SCAN+U+rVV10 (U = 2.3 eV on Co)", "program": "our DFT code", "known_error": "On oxides and halides with a U in our tests, it missed measured formation enthalpies by 0.03 eV per atom and volumes by 2% on average. Its competing phases and elements may have used any of our builds. Put on one zero, their energies agreed within 0.13 meV per atom in nine of ten, but about one magnetic run in fifty ended in another state."}, "notes": ["A learned potential took the relaxation's first steps, and DFT finished it. No distortion of lower symmetry was looked for, except any that an order of spins or orbitals brings, so the crystal may be unstable against one.", "The values with spin–orbit coupling rest on a further run, with no atom moved and the spins started along c. All the others leave it out. In our tests on six compounds, our DFT code and VASP differed by 0.01 eV per atom on average in the coupling's effect on the formation energy.", "The hull is built from a list of measured and predicted phases of these elements, in the same method. Most of those were relaxed by a learned potential and then loosely by DFT, which in a few left the potential's cell as it was.", "The energies of the metals with a U, and of O₂, F₂ and Cl₂, each have a shift that is fitted to measured formation enthalpies.", "The formation energy is relative to hcp Tl, fcc Cu, Co's fitted energy and O₂'s fitted energy.", "Our list of phases has no other structure of this formula, so none was compared.", "r²SCAN binds monovalent Cu in oxides too weakly against divalent Cu and the metal, by about 0.1 eV for each Cu atom in our test against measurement. So it makes Cu₂O unstable against CuO and Cu, though the real one is stable.", "Its gap is called direct or indirect in the zone of the magnetic cell, which is twice as large as the crystal's primitive cell and folds its bands.", "In our tests on oxides, the gap in r²SCAN with a U missed measured ones by 0.5 eV on average, and was about as often too wide as too narrow.", "r²SCAN+U+rVV10 can choose the wrong magnetic order, or give one to a crystal that really has none."], "caution": "Some of these results are doubtful; see the notes after them.", "values": {"formation_energy_eV_per_atom": -0.748, "energy_above_hull_meV_per_atom": 203, "band_gap_eV": 0.73, "gap_is_direct": false, "least_direct_gap_eV": 0.79, "density_g_per_cm3": 6.43, "volume_Å3_per_atom": 19.22, "magnetic_order": "antiferromagnetic", "kind_of_order_is_decided_in_this_method": true, "net_moment_μB_per_formula_unit": 0.0, "formation_energy_with_spin_orbit_eV_per_atom": -0.713, "band_gap_with_spin_orbit_eV": 0.7, "dimensions_of_bonding": 2, "is_polar": false, "nearest_neighbours_Å": {"Co–O": 1.82, "Cu–O": 1.82, "Tl–O": 2.39}, "neighbours": {"Tl": "2 O at 2.39 Å (90° apart) [4 more O at 3.51 Å]", "Cu": "4 O at 1.82 Å [CuO₄ square, angles 85 to 95°]", "Co": "4 O at 1.82 Å [CoO₄ square, angles 85 to 95°]", "O": "1 Cu at 1.82 Å, 1 Co at 1.82 Å (Cu–O–Co 95°) and 1 Tl at 2.39 Å"}, "shortest_distances_of_other_pairs_Å": {"Cu–Co": 2.68, "Tl–Cu": 3.31, "Tl–Co": 3.59, "Tl–Tl": 3.64}, "lowest_mixture_of_other_formulas": [{"formula": "Tl4O3", "space_group": "P2_1/m", "share_of_atoms": 0.389, "formation_energy_eV_per_atom": -0.786, "structure_is_from": "the Materials Project"}, {"formula": "Co3O4", "space_group": "Fd-3m", "share_of_atoms": 0.292, "formation_energy_eV_per_atom": -1.294, "structure_is_from": "the Materials Project"}, {"formula": "CuO", "space_group": "C2/c", "share_of_atoms": 0.25, "formation_energy_eV_per_atom": -0.829, "structure_is_from": "the Materials Project"}, {"formula": "Tl2O3", "space_group": "Ia-3", "share_of_atoms": 0.069, "formation_energy_eV_per_atom": -0.876, "structure_is_from": "the Materials Project"}], "energy_above_that_mixture_meV_per_atom": 203}, "structure": {"origin_choice": 2, "cell": {"a": 5.356, "b": 11.688, "c": 19.652}, "sites": [["Tl", "16g", 0.125, 0.125, 0.2934], ["Cu", "8a", 0.125, 0.125, 0.125], ["Co", "8b", 0.125, 0.125, 0.625], ["O", "32h", 0.1251, 0.2701, 0.8706]], "relaxed_in": "r²SCAN+U+rVV10 (U = 2.3 eV on Co)", "before_relaxation": {"source": "a calculated one from the Alexandria database", "space_group": "Fddd", "origin_choice": 2, "cell": {"a": 5.465, "b": 12.025, "c": 20.977}, "sites": [["Tl", "16g", 0.125, 0.125, 0.2973], ["Cu", "8a", 0.125, 0.125, 0.125], ["Co", "8b", 0.125, 0.125, 0.625], ["O", "32h", 0.1234, 0.2726, 0.8729]]}}, "notes_on_the_results": {"notes": ["One compound that might be among its lowest competing phases, Cu₅Co₁₉O₃₂ (structure by analogy, space group R3m, with 56 atoms in its primitive cell), went uncalculated, so the energy above the hull may be too low.", "Through its 4 O, Cu shares edges with 2 Co. Through its 4 O, Co shares edges with 2 Cu. That count leaves out Tl.", "The strongest bonds, judged by their lengths, form layers, and the shortest contact between those is Tl–Cu at 3.31 Å.", "Occupations of the d shells' natural orbitals, out of 1 for each spin, with U = 2.3 eV on Co: Co, majority 1.00 × 3, 0.96, 0.54 and minority 0.99, 0.95, 0.37, 0.16 × 2.", "The electrons with a U may settle in several states, and this is the lowest that a search found in this cell."]}, "run_times": {"relaxation_and_ground_state": ["The learned potential PET-OMat, first guess at the structure, which DFT may not use (16 atoms): 12 s on 4 vCPUs (AMD EPYC).", "Our DFT code, r²SCAN+U+rVV10 single point, 4 runs (16 atoms, spin-polarised): from 29 s to 45 s (both of those: 45 k-points) on 4 vCPUs (Intel Xeon), summing to 2.3 min.", "Our DFT code, r²SCAN+U+rVV10 single point, 16 runs (spin-polarised): from 9 s (16 atoms, 81 k-points, light settings) to 2.5 min (32 atoms, 48 k-points, light settings) on 16 vCPUs, summing to 9.1 min.", "Our DFT code, r²SCAN+U+rVV10 search for the lowest filling of the orbitals, 2 runs (16 atoms, 12 k-points, spin-polarised, light settings): 3.5 to 4.5 min each on 4 vCPUs (Intel Xeon).", "Our DFT code, r²SCAN+U+rVV10 search for the lowest filling of the orbitals (32 atoms, 6 k-points, spin-polarised, light settings): 32 s on 16 vCPUs (Intel Xeon).", "Our DFT code, r²SCAN+U+rVV10 relaxation, 6 runs (spin-polarised): from 23 s (16 atoms, 324 k-points, 2 steps) to 2.6 min (32 atoms, 80 k-points, 2 steps) on 16 vCPUs, summing to 6.7 min.", "Our DFT code, r²SCAN+U+rVV10 single point (16 atoms, 81 k-points, light settings): 55 s on 4 vCPUs (Intel Xeon).", "Our DFT code, r²SCAN+U+rVV10 single point with band energies, 4 runs (32 atoms, spin-polarised): from 35 s (24 k-points, bands at 17 k-points) to 5.0 min (80 k-points, bands at 171 k-points) on 16 vCPUs (Intel Xeon), summing to 12 min.", "Our DFT code, r²SCAN+U+rVV10+SOC single point with band energies (32 atoms, 24 k-points, bands at 17 k-points): 2.4 min on 16 vCPUs (Intel Xeon).", "Together these used 8.8 vCPU-hours."]}}